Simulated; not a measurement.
{"formula": "SrCa2N2", "space_group": "P-3m1", "property": "refractive index and optical absorption", "method": {"name": "r²SCAN by independent particles, moved to HSE06's gap, without excitons, local fields, phonons or spin–orbit coupling", "program": "dft", "known_error": "In our tests on 54 crystals with direct gaps over 1.2 eV, it missed the refractive index measured below the gap by 3% on average, while Abbe numbers were about a quarter too high, and absorption near the edge was often only half the measured."}, "notes": ["The onsets share the error of HSE06's gap. In our tests on 150 semiconductors to which it gave 1 to 4 eV, HSE06 missed the measured gap by 0.3 eV on average, and was up to about 1 eV too narrow in ionic ones.", "The remaining notes are on the crystal's structure and ground state.", "The gap in r²SCAN is typically 20 to 30% too narrow, by our tests."], "structure": {"cell": {"a": 3.973, "c": 6.75}, "sites": [["Sr", "1a", 0, 0, 0], ["Ca", "2d", "1/3", "2/3", 0.3515], ["N", "2d", "1/3", "2/3", 0.7442]], "relaxed_in": "r²SCAN", "starting_structure": "a calculated one from the Alexandria database"}, "values": {"refractive_index_at_long_wavelengths": 2.26, "electronic_permittivity": 5.13, "refractive_index_at_589_nm": 2.41, "refractive_index_at_589_nm_by_polarisation": {"across c": 2.39, "along c": 2.46}, "birefringence_at_long_wavelengths": 0.054, "birefringence_at_589_nm": 0.069, "abbe_number": 10, "onset_of_direct_absorption_at_1_per_μm_eV": 2.97, "onset_above_band_gap_eV": 0.36, "onset_of_direct_absorption_at_10_per_μm_eV": 3.51, "direct_absorption_at_589_nm_per_μm": 0, "efficiency_of_an_ideal_solar_cell_0.5_μm_thick_by_direct_absorption_percent": 4.1}, "ground_state": {"method": "r²SCAN", "program": "dft", "energy_above_hull_meV_per_atom": 37, "magnetic_order": "none"}, "notes_on_the_results": {"notes": ["Every transition is moved up by 0.71 eV, which makes the least direct gap 2.93 eV, as in HSE06. The band gap in HSE06 is 2.61 eV, and without phonons nothing is absorbed between the two.", "The transition across r²SCAN's least direct gap, at M, is weak: its Kane energy 2|p|²/m is 0.27 eV, as a mean over polarisations (0.40 across c and 0.00 along c). The first transition at that point whose mean Kane energy is 1 eV or more lies 1.12 eV higher.", "Some polarisation reaches 1 per μm at 2.95 eV, and at 3.30 eV all of them do, a spread of 0.35 eV. By axis, it is first reached at 2.95 eV across c and 3.30 eV along c.", "Up to 10 eV, the mean ε₂, smoothed by 0.1 eV, has peaks of 7.2 at 4.7 eV, 6.0 at 5.8 eV and 6.3 at 8.4 eV.", "Sunlight (AM1.5G) offers 5.0 mA/cm² above the band gap of 2.61 eV, of which a film 500 nm thick on a mirror, with no reflection at its front, absorbs 2.0 by direct transitions. With only the radiative loss of a perfect absorber with that gap, a film's efficiency would be 4.1%. With so indirect a gap a real film also absorbs with a phonon's help, as silicon does, and could be far more efficient."]}, "run_times": {"this_property": ["HSE06 single point (5 atoms, 144 k-points): 6 s on 16 vCPUs (AMD EPYC).", "r²SCAN single point with independent-particle optics (5 atoms, 196 k-points, 54 bands, k·p interpolation between the k-points): 21 s on 4 vCPUs (AMD EPYC).", "r²SCAN single point with independent-particle optics (5 atoms, 196 k-points, 1 k-point for the optics, 24 empty bands): 6 s on 4 vCPUs (AMD EPYC).", "Together these used 3.4 vCPU-minutes."]}}